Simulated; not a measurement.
{"formula": "BaSn6Bi2", "space_group": "C2/m", "property": "relaxed structure and formation energy", "method": {"name": "r²SCAN+rVV10", "program": "dft"}, "notes": ["A learned potential took the relaxation's first steps, and DFT finished it. No distortion of lower symmetry was looked for, except any that an order of spins or orbitals brings, so the crystal may be unstable against one.", "The values with spin–orbit coupling rest on a further run, with no atom moved. All the others leave it out.", "The hull is built from a list of measured and predicted phases of these elements, in the same method. Most of those were relaxed by a learned potential and then loosely by DFT, which in a few left the potential's cell as it was.", "Without spin–orbit coupling, which lowers free atoms of Tl, Pb, Bi and Po, the cohesive energy is too high.", "The states at the Fermi level are averaged over about 0.1 eV.", "A label such as Sn1 counts that element's sites, in the structure's order.", "The formation energy is relative to bcc Ba, grey Sn and rhombohedral Bi.", "Our list of phases has no other structure of this formula, so none was compared."], "values": {"formation_energy_eV_per_atom": -0.201, "energy_above_hull_meV_per_atom": 71, "cohesive_energy_eV_per_atom": 3.33, "band_gap_eV": 0.0, "states_at_fermi_level_per_eV_per_atom": 0.29, "unenhanced_sommerfeld_coefficient_mJ_per_K2_per_mol_of_atoms": 0.69, "density_g_per_cm3": 7.44, "volume_Å3_per_atom": 31.42, "magnetic_order": "none", "formation_energy_with_spin_orbit_eV_per_atom": -0.198, "band_gap_with_spin_orbit_eV": 0.0, "states_at_fermi_level_with_spin_orbit_per_eV_per_atom": 0.3, "dimensions_of_bonding": 3, "is_polar": false, "nearest_neighbours_Å": {"Sn–Sn": 2.96, "Sn–Bi": 3.01, "Ba–Sn": 3.54}, "neighbours": {"Ba": "12 Sn (4 at 3.54, 4 at 3.67 and 4 at 3.99 Å) and 2 Bi at 3.70 Å", "Sn1": "5 Sn (2 at 2.96, 1 at 2.98 and 2 at 3.06 Å) and 2 Ba at 3.67 Å", "Sn2": "5 Sn at 2.96 to 3.80 Å, 3 Bi (1 at 3.01, 1 at 3.76 and 1 at 3.97 Å) and 2 Ba at 3.54 and 3.99 Å", "Bi": "4 Sn (2 at 3.01 and 2 at 3.76 Å), 1 Bi at 3.02 Å and 1 Ba at 3.70 Å"}, "lowest_mixture_of_other_formulas": [{"formula": "Sn", "share_of_atoms": 0.667}, {"formula": "BaBi2", "space_group": "P2_1/m", "share_of_atoms": 0.333, "formation_energy_eV_per_atom": -0.817, "structure_is_by_analogy": true}], "energy_above_that_mixture_meV_per_atom": 71}, "structure": {"cell": {"a": 7.977, "b": 10.845, "c": 6.711, "beta": 103.07}, "sites": [["Ba", "2a", 0, 0, 0], ["Sn", "4h", 0, 0.1375, 0.5], ["Sn", "8j", 0.1784, 0.2821, 0.2152], ["Bi", "4i", 0.4586, 0, 0.2693]], "relaxed_in": "r²SCAN+rVV10", "before_relaxation": {"source": "a calculated one from the Alexandria database", "space_group": "C2/m", "cell": {"a": 8.082, "b": 11.049, "c": 6.734, "beta": 103.34}, "sites": [["Ba", "2a", 0, 0, 0], ["Sn", "4h", 0, 0.1375, 0.5], ["Sn", "8j", 0.1761, 0.2827, 0.2123], ["Bi", "4i", 0.4548, 0, 0.2664]]}}, "notes_on_the_results": {"notes": ["No moments survive from a start with parallel spins.", "Its electrons could fill whole bands, but these overlap the next by at least 0.82 eV."], "on_the_method": {"known_error": "On compounds with a large volume per atom in our tests, it missed measured formation enthalpies by 0.06 eV per atom and volumes by 1.7% on average. Its competing phases and elements may have used any of our builds. Put on one zero, their energies agreed within 0.13 meV per atom in nine of ten, but about one magnetic run in fifty ended in another state."}}, "run_times": {"relaxation_and_ground_state": ["The learned potential PET-MAD, first guess at the structure, which DFT may not use (9 atoms): 11 s on 4 vCPUs (AMD EPYC).", "r²SCAN+rVV10 single point, 2 runs (9 atoms): 14 s (120 k-points, light settings) and 16 s (36 k-points, spin-polarised) on 4 vCPUs (AMD EPYC).", "r²SCAN+rVV10 single point, 2 runs (9 atoms): 7 s (120 k-points, spin-polarised, light settings) and 14 s (360 k-points) on 16 vCPUs (AMD EPYC).", "r²SCAN+rVV10 relaxation, 2 runs (9 atoms): 23 s (144 k-points, 8 steps) and 29 s (360 k-points, 7 steps) on 16 vCPUs (AMD EPYC).", "r²SCAN+rVV10 single point with band energies (9 atoms, 160 k-points, bands at 230 k-points): 18 s on 16 vCPUs (AMD EPYC).", "r²SCAN+rVV10 single point with density of states (9 atoms, 80 k-points, 640-point k-mesh for the density of states): 11 s on 16 vCPUs (AMD EPYC).", "r²SCAN+rVV10+SOC single point with density of states (9 atoms, 80 k-points, 640-point k-mesh for the density of states): 45 s on 16 vCPUs (AMD EPYC).", "Together these used 42 vCPU-minutes."]}}